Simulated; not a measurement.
{"material": "amorphous SiO₂/largely crystalline HfO₂ with an oxide layer of 75% Ge and 25% Po", "family": "dipole layers between amorphous silica and largely crystalline hafnia", "design": {"dopant": "Po", "codopant": "Ge", "share": 75}, "added_cations_1e14_per_cm2": {"Ge": 5.44, "Po": 1.81}, "method": "Learned potentials made this structure. NEP89 quenched the two films, and PET-MAD relaxed them, and then, with every mass set to 25 u, melted the middle of the stack at 5000 K, held it at 3200 K for 4.5 ps, cooled it to 1400 K in 9 ps and then to 100 K, and relaxed it. r²SCAN at 500 eV (PAW, Γ point, dipole correction) then relaxed it for up to 12 steps, towards 0.12 eV/Å. Atoms tagged 0 stayed where the potentials put them, and those tagged 2 moved as one body. The undoped stacks' and crystalline oxides' values were calculated beforehand in the DFT code, with the same PAW files. A threshold shift is the vacuum step of a blank, which is the same stack with a layer of HfO₂, less this stack's.", "check_against_measurements": "This method missed its check: for six elements, differences between mean shifts were 0.32 V off, where 0.25 was allowed and predicting no change gives 0.44. That supports a large change's direction, and not its size. The other quantities are unchecked. No measured shift was compared for Ge. No measured shift was compared for Po.", "limits": "There is no silicon channel, gate metal or fixed charge, and the layer was put at the interface by hand. The potentials have no explicit long-range electrostatics. PET-MAD's energies favour large dipoles more than r²SCAN's do, so it probably exaggerates differences between layers. The slab's free faces can set its gap. The melt's height is fixed by an assumed volume for each oxide, which the added thickness mostly repeats.", "note": "This is one small glass. Its step scatters from glass to glass by 0.6 to 1.2 V, depending on the layer, so only the mean of many is a prediction. A state's shares are as the DFT code divides it among the atoms, and another division would give other shares.", "zero_of_the_shifts": "The blank only adds HfO₂ to HfO₂, which should shift nothing, yet its vacuum step lies 0.26 ± 0.05 V from that of the stack with no layer, for an unknown cause. So the zero of these shifts is unsure by about that much, and those from the blank were mostly more negative than the measured ones.", "threshold_shift_of_all_cells_V": {"mean": -0.609, "standard_error": 0.074, "cells": 126, "mean_from_the_stack_with_no_layer": -0.348}, "r2SCAN": {"vacuum_step_hafnia_less_silica_eV": -3.24, "slab_gap_eV": 2.179, "highest_filled_state_shares": {"O": 0.95, "Si": 0.05, "Hf": 0.0, "Ge": 0.0, "Po": 0.0}, "lowest_empty_state_shares": {"O": 0.4, "Si": 0.0, "Hf": 0.58, "Ge": 0.01, "Po": 0.0}, "threshold_shift_V": 1.681, "largest_force_left_eV_per_angstrom": 3.293, "dopants": {"Ge": {"effective_coordination_number": 4.26, "oxygen_bond_angstrom": 1.79, "share_of_its_oxygens_on_Si": 0.09, "share_of_its_oxygens_on_Hf": 0.74}, "Po": {"effective_coordination_number": 3.53, "oxygen_bond_angstrom": 2.075, "share_of_its_oxygens_on_Si": 0.5, "share_of_its_oxygens_on_Hf": 0.38}}, "Si_O_Si_bridges": 45, "oxygens_on_one_Si": 7, "O_O_bonds": 0}, "structure_from_the_learned_potentials": {"cell_angstrom": [10.5, 10.5, 29.0], "elements": "O O Si O O O O Si Si O O Si O O O Si O O Si Si Si O O Si O O O Si O O Si Si O O O O O Si Si O O O Si Si O O Si O O Si O O O O O O O O O Si O Si Si O O O O Si Si O O Si O Hf O Hf O Hf Hf O O Hf Hf O O O O Hf O O O O O O O Hf O Hf O Hf O Hf O O Hf O O Hf O O O Hf O Hf O O O O O Hf O O O Hf O O O O Hf Hf O Hf Hf Hf O O O Hf O O O O O Hf Ge O Po O O O O O Ge O O O Ge O Ge O Ge Ge O O O Po O O", "tags": "011101000101001110010010000011001100010010101110111010100001101011110111112211121121222211222112111112122111222222221111121112121221121222211222111111111111111111111111", "positions_angstrom": [[2.293, 9.936, 7.066], [7.048, 0.406, 10.522], [4.047, 7.725, 11.307], [2.432, 5.368, 10.682], [10.026, 10.475, 7.271], [0.198, 4.173, 11.48], [7.614, 9.796, 5.963], [3.198, 8.731, 6.472], [0.568, 2.601, 8.539], [4.574, 1.275, 12.228], [9.346, 1.275, 5.175], [4.036, 0.094, 11.293], [1.461, 1.271, 8.547], [9.196, 4.045, 5.306], [5.655, 3.605, 12.485], [6.257, 6.305, 9.634], [4.979, 7.17, 10.134], [6.15, 9.936, 8.118], [1.002, 10.329, 7.966], [6.842, 4.315, 11.675], [3.392, 6.002, 7.348], [3.493, 7.612, 7.625], [7.311, 5.678, 12.46], [0.441, 7.893, 5.672], [5.853, 1.203, 6.157], [0.282, 7.858, 7.313], [1.754, 5.787, 7.415], [6.083, 5.442, 6.614], [7.604, 7.042, 10.218], [4.467, 0.258, 9.774], [0.398, 6.431, 8.124], [9.341, 2.633, 6.095], [6.233, 4.815, 10.259], [3.81, 3.2, 10.56], [2.081, 8.043, 5.4], [0.166, 2.857, 6.997], [4.703, 9.292, 5.99], [2.976, 4.249, 9.642], [6.062, 10.117, 6.502], [10.09, 9.16, 5.09], [2.993, 5.578, 14.788], [6.029, 2.026, 8.617], [2.791, 6.592, 13.537], [9.2, 10.286, 5.866], [0.883, 9.447, 9.347], [1.606, 3.697, 9.029], [1.519, 9.338, 10.809], [9.614, 5.577, 7.528], [9.925, 1.683, 12.23], [4.276, 2.862, 12.077], [9.868, 2.508, 9.644], [6.267, 6.156, 8.057], [4.08, 6.66, 12.549], [4.55, 5.86, 6.147], [2.404, 0.092, 11.329], [10.116, 6.56, 5.16], [7.469, 5.895, 5.84], [5.995, 3.833, 6.618], [8.076, 2.392, 7.075], [6.035, 0.536, 9.324], [4.571, 9.161, 11.921], [9.087, 5.544, 5.951], [9.664, 2.941, 11.198], [3.85, 4.76, 8.318], [0.302, 9.232, 11.905], [1.412, 6.26, 12.73], [2.527, 8.053, 10.821], [0.849, 5.655, 11.188], [6.465, 2.39, 7.1], [8.141, 3.409, 11.451], [0.377, 6.374, 9.722], [8.147, 6.855, 11.722], [6.286, 4.647, 20.108], [8.276, 0.479, 19.642], [4.685, 0.621, 21.9], [8.177, 1.882, 23.479], [3.015, 8.991, 16.513], [1.006, 6.037, 19.84], [2.902, 3.622, 18.416], [6.423, 3.034, 23.908], [4.871, 7.14, 15.859], [6.142, 8.745, 18.649], [9.923, 4.468, 22.377], [9.789, 1.912, 19.694], [4.684, 5.87, 21.895], [9.93, 0.592, 23.853], [1.174, 0.626, 21.896], [4.679, 7.13, 23.476], [4.051, 5.382, 17.868], [8.189, 9.205, 18.596], [9.933, 8.283, 23.906], [8.18, 8.598, 22.093], [4.682, 8.597, 22.088], [6.41, 10.055, 20.258], [4.824, 2.95, 18.731], [4.678, 1.883, 23.479], [3.306, 3.557, 16.326], [4.786, 6.047, 19.729], [8.237, 1.884, 14.588], [2.551, 2.329, 14.83], [1.506, 7.809, 19.084], [1.175, 1.883, 23.478], [10.035, 9.856, 20.222], [1.174, 3.35, 22.086], [1.176, 7.134, 23.473], [2.901, 10.154, 20.282], [1.137, 4.881, 18.237], [10.108, 3.511, 18.428], [6.434, 0.592, 23.851], [4.677, 3.344, 22.084], [2.927, 5.841, 23.838], [9.93, 9.72, 22.38], [8.173, 5.876, 21.896], [2.926, 4.464, 22.374], [8.175, 3.349, 22.088], [1.169, 5.874, 21.893], [8.102, 4.319, 18.55], [2.938, 5.023, 20.171], [7.935, 7.446, 15.446], [8.42, 9.308, 16.364], [3.442, 0.642, 14.928], [2.927, 8.28, 23.904], [6.782, 6.707, 17.937], [4.74, 1.139, 19.87], [9.934, 4.739, 20.246], [6.428, 5.841, 23.852], [9.694, 7.163, 19.543], [6.427, 8.282, 23.91], [2.92, 9.19, 18.427], [6.433, 9.716, 22.382], [8.185, 0.625, 21.897], [1.213, 1.012, 19.788], [7.998, 6.039, 19.729], [6.426, 4.467, 22.379], [6.815, 1.927, 19.692], [9.925, 3.034, 23.906], [2.927, 0.591, 23.846], [8.179, 7.13, 23.48], [2.926, 3.032, 23.904], [6.471, 7.25, 20.239], [1.081, 10.159, 18.323], [1.18, 8.6, 22.082], [9.924, 5.842, 23.848], [2.93, 9.716, 22.379], [4.211, 5.27, 16.047], [4.287, 7.835, 19.05], [10.103, 8.102, 13.394], [6.687, 2.669, 16.966], [9.527, 3.325, 16.585], [4.658, 10.36, 18.376], [0.676, 1.814, 14.686], [9.766, 6.528, 11.854], [10.366, 8.705, 18.759], [10.039, 8.413, 17.064], [1.305, 2.36, 18.155], [9.434, 10.011, 14.463], [6.578, 6.624, 16.138], [3.139, 3.174, 13.191], [9.734, 1.231, 13.899], [6.429, 9.227, 16.704], [8.228, 2.214, 16.3], [6.586, 3.333, 18.621], [2.928, 2.167, 19.997], [8.185, 8.206, 12.648], [5.971, 4.97, 15.781], [4.176, 9.182, 14.946], [8.578, 0.75, 17.278], [2.582, 8.153, 14.04]]}, "structure_after_r2SCAN": {"cell_angstrom": [10.5, 10.5, 29.0], "elements": "O O Si O O O O Si Si O O Si O O O Si O O Si Si Si O O Si O O O Si O O Si Si O O O O O Si Si O O O Si Si O O Si O O Si O O O O O O O O O Si O Si Si O O O O Si Si O O Si O Hf O Hf O Hf Hf O O Hf Hf O O O O Hf O O O O O O O Hf O Hf O Hf O Hf O O Hf O O Hf O O O Hf O Hf O O O O O Hf O O O Hf O O O O Hf Hf O Hf Hf Hf O O O Hf O O O O O Hf Ge O Po O O O O O Ge O O O Ge O Ge O Ge Ge O O O Po O O", "tags": "011101000101001110010010000011001100010010101110111010100001101011110111112211121121222211222112111112122111222222221111121112121221121222211222111111111111111111111111", "positions_angstrom": [[2.293, 9.936, 7.066], [6.017, 0.306, 10.838], [4.065, 7.832, 11.208], [2.446, 5.406, 10.662], [10.026, 10.475, 7.271], [0.169, 4.302, 11.471], [7.614, 9.796, 5.963], [3.198, 8.731, 6.472], [0.568, 2.601, 8.539], [4.482, 1.353, 12.289], [9.346, 1.275, 5.175], [4.259, 0.21, 11.135], [1.461, 1.271, 8.547], [9.196, 4.045, 5.306], [5.656, 3.682, 12.531], [6.241, 6.365, 9.616], [4.957, 7.248, 10.027], [6.15, 9.936, 8.118], [1.002, 10.329, 7.966], [6.81, 4.426, 11.701], [3.392, 6.002, 7.348], [3.493, 7.612, 7.625], [7.264, 5.802, 12.477], [0.441, 7.893, 5.672], [5.853, 1.203, 6.157], [0.282, 7.858, 7.313], [1.754, 5.787, 7.415], [6.083, 5.442, 6.614], [7.569, 7.116, 10.207], [4.044, 0.346, 9.455], [0.398, 6.431, 8.124], [9.341, 2.633, 6.095], [6.173, 4.902, 10.295], [3.835, 3.25, 10.582], [2.081, 8.043, 5.4], [0.166, 2.857, 6.997], [4.703, 9.292, 5.99], [2.982, 4.261, 9.643], [6.062, 10.117, 6.502], [10.09, 9.16, 5.09], [2.952, 5.944, 14.71], [6.029, 2.026, 8.617], [2.764, 6.869, 13.399], [9.2, 10.286, 5.866], [0.908, 9.488, 9.355], [1.609, 3.687, 9.063], [1.608, 9.459, 10.798], [9.614, 5.577, 7.528], [9.931, 1.795, 12.082], [4.271, 2.934, 12.111], [9.819, 2.622, 9.589], [6.267, 6.156, 8.057], [4.067, 6.783, 12.462], [4.55, 5.86, 6.147], [2.544, 0.108, 11.404], [10.116, 6.56, 5.16], [7.469, 5.895, 5.84], [5.995, 3.833, 6.618], [8.076, 2.392, 7.075], [5.685, 0.545, 9.237], [4.626, 9.223, 11.833], [9.087, 5.544, 5.951], [9.638, 3.095, 11.124], [3.85, 4.76, 8.318], [0.322, 9.344, 11.838], [1.379, 6.448, 12.649], [2.532, 8.105, 10.761], [0.884, 5.74, 11.145], [6.465, 2.39, 7.1], [8.119, 3.541, 11.426], [0.364, 6.435, 9.722], [8.084, 6.992, 11.726], [6.449, 5.41, 19.866], [8.365, 1.165, 19.278], [4.791, 1.402, 21.586], [8.283, 2.664, 23.164], [3.254, 9.138, 16.337], [1.13, 6.743, 19.52], [2.988, 4.338, 18.148], [6.529, 3.815, 23.593], [5.037, 7.568, 15.243], [6.182, 9.44, 18.373], [10.029, 5.25, 22.062], [9.88, 2.626, 19.349], [4.79, 6.652, 21.58], [10.036, 1.374, 23.539], [1.28, 1.408, 21.581], [4.785, 7.912, 23.162], [4.033, 6.122, 17.547], [8.204, 9.802, 18.336], [10.039, 9.065, 23.591], [8.286, 9.38, 21.778], [4.788, 9.379, 21.773], [6.483, 10.818, 19.942], [4.96, 3.77, 18.524], [4.784, 2.664, 23.164], [3.5, 4.022, 16.179], [4.9, 6.77, 19.378], [8.268, 2.204, 14.406], [2.502, 2.679, 14.888], [1.64, 8.555, 18.873], [1.281, 2.665, 23.163], [10.147, 10.589, 19.878], [1.28, 4.132, 21.772], [1.282, 7.915, 23.158], [3.011, 10.903, 19.97], [1.214, 5.576, 17.924], [10.182, 4.225, 18.11], [6.54, 1.374, 23.536], [4.783, 4.126, 21.77], [3.032, 6.622, 23.524], [10.036, 10.502, 22.065], [8.279, 6.658, 21.581], [3.032, 5.245, 22.059], [8.28, 4.131, 21.774], [1.275, 6.655, 21.578], [8.187, 5.087, 18.201], [3.032, 5.753, 19.876], [8.14, 7.853, 15.458], [8.476, 9.818, 16.135], [3.333, 0.984, 15.106], [3.033, 9.062, 23.59], [6.632, 7.336, 17.728], [4.866, 1.875, 19.55], [10.04, 5.464, 19.938], [6.534, 6.623, 23.538], [9.824, 7.88, 19.275], [6.533, 9.064, 23.595], [3.05, 9.896, 18.077], [6.539, 10.498, 22.067], [8.291, 1.407, 21.583], [1.331, 1.732, 19.449], [8.094, 6.797, 19.452], [6.532, 5.249, 22.064], [6.951, 2.661, 19.392], [10.031, 3.816, 23.591], [3.033, 1.373, 23.532], [8.285, 7.912, 23.166], [3.032, 3.814, 23.59], [6.585, 8.005, 19.958], [1.248, 10.881, 17.977], [1.285, 9.382, 21.768], [10.03, 6.624, 23.534], [3.036, 10.498, 22.065], [4.312, 5.749, 15.8], [4.342, 8.58, 18.912], [10.084, 8.243, 13.271], [6.79, 3.22, 16.729], [9.575, 3.901, 16.29], [4.754, 11.094, 18.036], [0.637, 2.122, 14.614], [9.695, 6.668, 11.866], [10.543, 9.4, 18.498], [10.182, 9.101, 16.833], [1.397, 3.067, 17.829], [9.447, 10.303, 14.304], [6.623, 7.189, 15.911], [3.146, 3.347, 13.209], [9.766, 1.484, 13.765], [6.458, 9.697, 16.387], [8.306, 2.75, 16.045], [6.713, 4.055, 18.296], [3.036, 2.891, 19.681], [8.118, 8.368, 12.619], [6.085, 5.472, 15.766], [4.104, 9.588, 14.617], [8.654, 1.325, 17.086], [2.539, 8.446, 13.85]]}, "run_times": ["melt and quench of 2 cells with the learned potential PET-MAD, 64 runs (168 atoms): 3,401 to 5,595 s each on 4 vCPUs (AMD EPYC, Intel Xeon).", "r²SCAN relaxation, 128 runs (168 atoms): 415 to 2,333 s each on 16 vCPUs (AMD EPYC, Intel Xeon).", "HSE06 single point, 4 runs (168 atoms): 967 to 1,011 s each on 16 vCPUs (AMD EPYC)."]}